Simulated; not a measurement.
{"series": "Ions by the loss of H from SiH2Iₙ, in the gas", "what_changes": "the number of I ligands, n", "about": "These values are gathered from the members' own records, and the series may have further members that aren't given here. A pair of members is compared in the methods that have both. The methods disagree on it if two put it in opposite orders, each by more than any stated margin, and it's otherwise too close to tell if one is within that margin. Signs are counted likewise. A percentage is null where the mean size is within the margin. Agreement between methods doesn't show that they're right.", "quantities": [{"quantity": "the threshold at 0 K of dissociative attachment, with the electron on what is lost, in eV", "methods_and_checks": ["A threshold is the least energy that an electron has to bring for the parts at rest, with no barrier or resonance calculated, and a negative one means that the step gives out energy. Single points in PySCF, in a triple-zeta basis with diffuse functions (quadruple zeta for CCSD(T)), on ωB97X-D3(BJ) structures, with a shared spin–orbit shift and, unless the value is vertical, zero-point energy. A member may never have been made. Each ion has the lowest form that any start reached. Other isomers weren't searched for, and may lie lower. Thresholds of attachment aren't checked against measurements."], "members": [{"member": "e⁻ + SiH2 → SiH + H⁻", "ωB97M-V": 2.52, "PBE0-D3(BJ)": 2.5, "r²SCAN-D4": 2.43, "B2GP-PLYP-D3(BJ)": 2.63, "CCSD(T)": 2.52}, {"member": "e⁻ + SiH2I → SiHI + H⁻", "ωB97M-V": 1.63, "PBE0-D3(BJ)": 1.98, "r²SCAN-D4": 2.04, "B2GP-PLYP-D3(BJ)": 1.99, "CCSD(T)": 1.77}, {"member": "e⁻ + SiH2I2 → SiHI2 + H⁻", "ωB97M-V": 2.94, "PBE0-D3(BJ)": 2.89, "r²SCAN-D4": 2.79, "B2GP-PLYP-D3(BJ)": 3.06, "CCSD(T)": 2.97}], "agreement": {"margin": 0.05, "all methods": {"on_each_member's_sign": {"agree": 3, "disagree": 0}, "on_each_pair's_order": {"agree": 3, "disagree": 0}}, "PBE0-D3(BJ) against ωB97M-V": {"on_each_member's_sign": {"agree": 3, "disagree": 0}, "on_each_pair's_order": {"agree": 3, "disagree": 0}, "mean_difference": 0.0933, "mean_absolute_difference_as_percent_of_the_mean_size": 5.9, "mean_absolute_difference_in_changes_between_members_as_percent_of_their_mean_size": 30.5}, "r²SCAN-D4 against ωB97M-V": {"on_each_member's_sign": {"agree": 3, "disagree": 0}, "on_each_pair's_order": {"agree": 3, "disagree": 0}, "mean_difference": 0.0567, "mean_absolute_difference_as_percent_of_the_mean_size": 9.2, "mean_absolute_difference_in_changes_between_members_as_percent_of_their_mean_size": 42.7}, "B2GP-PLYP-D3(BJ) against ωB97M-V": {"on_each_member's_sign": {"agree": 3, "disagree": 0}, "on_each_pair's_order": {"agree": 3, "disagree": 0}, "mean_difference": 0.197, "mean_absolute_difference_as_percent_of_the_mean_size": 8.3, "mean_absolute_difference_in_changes_between_members_as_percent_of_their_mean_size": 19.1}, "CCSD(T) against ωB97M-V": {"on_each_member's_sign": {"agree": 3, "disagree": 0}, "on_each_pair's_order": {"agree": 3, "disagree": 0}, "mean_difference": 0.0567, "mean_absolute_difference_as_percent_of_the_mean_size": 2.4, "mean_absolute_difference_in_changes_between_members_as_percent_of_their_mean_size": 10.7}}}, {"quantity": "the threshold at 0 K of dissociative ionisation, in eV", "methods_and_checks": ["A threshold is the least energy that an electron has to bring for the parts at rest, with no barrier or resonance calculated, and a negative one means that the step gives out energy. Single points in PySCF, in a triple-zeta basis with diffuse functions (quadruple zeta for CCSD(T)), on ωB97X-D3(BJ) structures, with a shared spin–orbit shift and, unless the value is vertical, zero-point energy. A member may never have been made. Each ion has the lowest form that any start reached. Other isomers weren't searched for, and may lie lower. The check that follows covers only the members that are marked as within it. On 16 measured thresholds of dissociative ionisation (of halomethanes, three hydrides and three carbonyls), ωB97M-V is off by a mean of 0.25 eV (2.1%), which passes the limit of 3% that was set beforehand, as do its trends."], "members": [{"member": "e⁻ + SiH2 → SiH⁺ + H + 2 e⁻", "ωB97M-V": 11.01, "PBE0-D3(BJ)": 11.16, "r²SCAN-D4": 11.31, "B2GP-PLYP-D3(BJ)": 11.01, "CCSD(T)": 11.16}, {"member": "e⁻ + SiH2I → SiHI⁺ + H + 2 e⁻", "ωB97M-V": 11.19, "PBE0-D3(BJ)": 11.21, "r²SCAN-D4": 11.26, "B2GP-PLYP-D3(BJ)": 11.14, "CCSD(T)": 11.26}, {"member": "e⁻ + SiH2I2 → SiHI2⁺ + H + 2 e⁻", "ωB97M-V": 11.04, "PBE0-D3(BJ)": 10.92, "r²SCAN-D4": 10.94, "B2GP-PLYP-D3(BJ)": 10.89, "CCSD(T)": 11.03}], "agreement": {"margin": 0.05, "all methods": {"on_each_member's_sign": {"agree": 3, "disagree": 0}, "on_each_pair's_order": {"agree": 1, "disagree": 0, "too_close_to_tell": 2}}, "PBE0-D3(BJ) against ωB97M-V": {"on_each_member's_sign": {"agree": 3, "disagree": 0}, "on_each_pair's_order": {"agree": 1, "disagree": 0, "too_close_to_tell": 2}, "mean_difference": 0.0167, "mean_absolute_difference_as_percent_of_the_mean_size": 0.9, "mean_absolute_difference_in_changes_between_members_as_percent_of_their_mean_size": 150.0}, "r²SCAN-D4 against ωB97M-V": {"on_each_member's_sign": {"agree": 3, "disagree": 0}, "on_each_pair's_order": {"agree": 1, "disagree": 0, "too_close_to_tell": 2}, "mean_difference": 0.09, "mean_absolute_difference_as_percent_of_the_mean_size": 1.4, "mean_absolute_difference_in_changes_between_members_as_percent_of_their_mean_size": 222.2}, "B2GP-PLYP-D3(BJ) against ωB97M-V": {"on_each_member's_sign": {"agree": 3, "disagree": 0}, "on_each_pair's_order": {"agree": 2, "disagree": 0, "too_close_to_tell": 1}, "mean_difference": -0.0667, "mean_absolute_difference_as_percent_of_the_mean_size": 0.6, "mean_absolute_difference_in_changes_between_members_as_percent_of_their_mean_size": 83.3}, "CCSD(T) against ωB97M-V": {"on_each_member's_sign": {"agree": 3, "disagree": 0}, "on_each_pair's_order": {"agree": 2, "disagree": 0, "too_close_to_tell": 1}, "mean_difference": 0.07, "mean_absolute_difference_as_percent_of_the_mean_size": 0.7, "mean_absolute_difference_in_changes_between_members_as_percent_of_their_mean_size": 88.9}}}, {"quantity": "the threshold at 0 K of dissociative attachment, with the electron on what remains, in eV", "methods_and_checks": ["A threshold is the least energy that an electron has to bring for the parts at rest, with no barrier or resonance calculated, and a negative one means that the step gives out energy. Single points in PySCF, in a triple-zeta basis with diffuse functions (quadruple zeta for CCSD(T)), on ωB97X-D3(BJ) structures, with a shared spin–orbit shift and, unless the value is vertical, zero-point energy. A member may never have been made. Each ion has the lowest form that any start reached. Other isomers weren't searched for, and may lie lower. Thresholds of attachment aren't checked against measurements."], "members": [{"member": "e⁻ + SiH2 → SiH⁻ + H", "ωB97M-V": 2.15, "PBE0-D3(BJ)": 1.74, "r²SCAN-D4": 1.65, "B2GP-PLYP-D3(BJ)": 2.0, "CCSD(T)": 2.0}, {"member": "e⁻ + SiH2I → SiHI⁻ + H", "ωB97M-V": 0.99, "PBE0-D3(BJ)": 0.97, "r²SCAN-D4": 1.04, "B2GP-PLYP-D3(BJ)": 1.05, "CCSD(T)": 1.01}, {"member": "e⁻ + SiH2I2 → SiHI2⁻ + H", "ωB97M-V": 0.82, "PBE0-D3(BJ)": 0.81, "r²SCAN-D4": 0.88, "B2GP-PLYP-D3(BJ)": 0.88, "CCSD(T)": 0.89}], "agreement": {"margin": 0.05, "all methods": {"on_each_member's_sign": {"agree": 3, "disagree": 0}, "on_each_pair's_order": {"agree": 3, "disagree": 0}}, "PBE0-D3(BJ) against ωB97M-V": {"on_each_member's_sign": {"agree": 3, "disagree": 0}, "on_each_pair's_order": {"agree": 3, "disagree": 0}, "mean_difference": -0.147, "mean_absolute_difference_as_percent_of_the_mean_size": 11.1, "mean_absolute_difference_in_changes_between_members_as_percent_of_their_mean_size": 30.1}, "r²SCAN-D4 against ωB97M-V": {"on_each_member's_sign": {"agree": 3, "disagree": 0}, "on_each_pair's_order": {"agree": 3, "disagree": 0}, "mean_difference": -0.13, "mean_absolute_difference_as_percent_of_the_mean_size": 15.4, "mean_absolute_difference_in_changes_between_members_as_percent_of_their_mean_size": 42.1}, "B2GP-PLYP-D3(BJ) against ωB97M-V": {"on_each_member's_sign": {"agree": 3, "disagree": 0}, "on_each_pair's_order": {"agree": 3, "disagree": 0}, "mean_difference": -0.01, "mean_absolute_difference_as_percent_of_the_mean_size": 6.8, "mean_absolute_difference_in_changes_between_members_as_percent_of_their_mean_size": 15.8}, "CCSD(T) against ωB97M-V": {"on_each_member's_sign": {"agree": 3, "disagree": 0}, "on_each_pair's_order": {"agree": 3, "disagree": 0}, "mean_difference": -0.02, "mean_absolute_difference_as_percent_of_the_mean_size": 6.1, "mean_absolute_difference_in_changes_between_members_as_percent_of_their_mean_size": 16.5}}}]}